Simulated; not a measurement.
{"formula": "KCaCuH4", "space_group": "P2_1/m", "property": "spin–orbit splittings at the band edges", "method": {"name": "r²SCAN with spin–orbit coupling", "program": "dft", "known_error": "In our tests on 11 semiconductors with no atom heavier than tellurium, r²SCAN's split-off energies were typically 5% under the measured ones (in Carrier and Wei, arXiv:cond-mat/0403409), while its gaps are usually too narrow, and its spin splittings have had only one test against measurement (Sakano et al., arXiv:1205.3005)."}, "notes": ["The bands, and so the gap, were made self-consistent with spin–orbit coupling, with no atom moved.", "The crystal has an inversion, which with time reversal keeps every level twofold, so no band's spins are split.", "Coordinates of k are in the reciprocal axes of the conventional cell.", "The remaining notes are on the crystal's structure and ground state.", "The gap in r²SCAN is typically 20 to 30% too narrow, by our tests."], "values": {"r²SCAN_gap_without_the_coupling_eV": 2.93, "r²SCAN_gap_with_the_coupling_eV": 2.93, "valence_top_at": "near k = (0.37, 0.21, 0)", "conduction_bottom_at": "near k = (0.34, 0.34, −0.02)", "valence_spin_splitting_meV": 0, "valence_spin_splitting_coefficient_α_eV_Å": 0, "conduction_spin_splitting_meV": 0, "conduction_spin_splitting_coefficient_α_eV_Å": 0}, "structure": {"cell": {"a": 5.214, "b": 5.3, "c": 7.406, "beta": 97.08}, "sites": [["K", "2e", 0.2386, 0.25, 0.3994], ["Ca", "2e", 0.7194, 0.25, 0.9801], ["Cu", "2e", 0.2002, 0.25, 0.8153], ["H", "2e", 0.1888, 0.25, 0.033], ["H", "2e", 0.9155, 0.25, 0.7058], ["H", "4f", 0.3814, 0.0119, 0.7792]], "relaxed_in": "r²SCAN", "starting_structure": "a calculated one from the Alexandria database"}, "ground_state": {"method": "r²SCAN", "program": "dft", "energy_above_hull_meV_per_atom": 0, "magnetic_order": "none"}, "notes_on_the_results": {"notes": ["Without the coupling, neither edge is a threefold level that lies clear of the other bands, so no split-off energy is given."]}, "run_times": {"this_property": ["r²SCAN+SOC single point with band energies (14 atoms, 48 k-points, with a search for the band edges over many further k-points): 10 s on 16 vCPUs (AMD EPYC)."]}}